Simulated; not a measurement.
{"formula": "CsTaCl6", "space_group": "C2/c", "property": "refractive index and optical absorption", "method": {"name": "r²SCAN+rVV10 by independent particles, moved to HSE06's gap, without excitons, local fields, phonons or spin–orbit coupling", "program": "dft", "known_error": "In our tests on 54 crystals with direct gaps over 1.2 eV, it missed the refractive index measured below the gap by 3% on average, while Abbe numbers were about a quarter too high, and absorption near the edge was often only half the measured."}, "notes": ["The onsets share the error of HSE06's gap. We have no test on such crystals, and in our tests on other compounds of early transition metals HSE06 was usually wider than the measured gap, mostly an edge of absorption, by 0.4 to 1.0 eV.", "Coordinates of k are in the reciprocal axes of the conventional cell.", "The remaining notes are on the crystal's structure and ground state.", "The gap of a halide in r²SCAN+rVV10 is typically 25 to 35% too narrow, by our tests."], "caution": "Some of these results are doubtful; see the notes after them.", "structure": {"cell": {"a": 12.087, "b": 6.236, "c": 12.196, "beta": 101.45}, "sites": [["Cs", "4e", 0, 0.1069, 0.25], ["Ta", "4c", 0.25, 0.25, 0], ["Cl", "8f", 0.08, 0.3933, 0.897], ["Cl", "8f", 0.1513, 0.058, 0.538], ["Cl", "8f", 0.2148, 0.4156, 0.1636]], "relaxed_in": "r²SCAN+rVV10", "starting_structure": "a calculated one from the Materials Project"}, "values": {"refractive_index_at_long_wavelengths": 1.93, "electronic_permittivity": 3.72, "refractive_index_at_589_nm": 2.0, "refractive_index_at_589_nm_by_polarisation": {"nearly perpendicular to the ab plane": 1.99, "along b": 2.0, "at 3° from a": 2.01}, "birefringence_at_long_wavelengths": 0.011, "birefringence_at_589_nm": 0.016, "abbe_number": 17, "onset_of_direct_absorption_at_1_per_μm_eV": 4.13, "onset_above_band_gap_eV": 0.1, "onset_of_direct_absorption_at_10_per_μm_eV": 4.22, "direct_absorption_at_589_nm_per_μm": 0, "efficiency_of_an_ideal_solar_cell_0.5_μm_thick_by_direct_absorption_percent": 0.0}, "ground_state": {"method": "r²SCAN+rVV10", "program": "dft", "energy_above_hull_meV_per_atom": 0, "magnetic_order": "none"}, "notes_on_the_results": {"notes": ["Every transition is moved up by 0.87 eV, which makes the least direct gap 4.05 eV, as in HSE06. That is also its band gap, to within 0.02 eV.", "The transition across r²SCAN+rVV10's least direct gap, at the zone-boundary point k = (0.5, 0.5, −0.5), is forbidden or nearly so: its Kane energy 2|p|²/m is under 0.01 eV. The first transition at that point whose mean Kane energy is 1 eV or more lies 0.36 eV higher.", "The polarisations' onsets lie close together: their spread, from where one reaches 1 per μm to where all do, is 0.04 eV.", "Up to 11 eV, the mean ε₂, smoothed by 0.1 eV, has peaks of 7.1 at 4.8 eV, 0.45 at 6.4 eV, 4.0 at 7.9 eV and 5.1 at 9.5 eV.", "Spin–orbit coupling, which is left out, narrows the least direct gap by 0.08 eV, and may move the onsets by as much."]}, "run_times": {"this_property": ["HSE06 single point with band energies (16 atoms, 15 k-points, bands at 6 k-points): 13 s on 16 vCPUs (AMD EPYC).", "r²SCAN+rVV10 single point with independent-particle optics (16 atoms, 50 k-points, 154 bands, k·p interpolation between the k-points): 34 s on 16 vCPUs (Intel Xeon).", "r²SCAN+rVV10 single point with independent-particle optics (16 atoms, 50 k-points, 1 k-point for the optics, 45 empty bands): 12 s on 16 vCPUs (AMD EPYC).", "Together these used 16 vCPU-minutes."]}}